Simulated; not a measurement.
{"formula": "K3AuSe2", "space_group": "R-3c", "property": "electric field gradients and quadrupole couplings", "method": {"name": "r²SCAN+rVV10", "program": "dft", "known_error": "These runs use's own PAW data, which differ from the ground state's."}, "notes": ["The gradients are for atoms at rest. Vzz is the tensor's principal value of largest size. A coupling is the size of eQVzz/h, for the isotope's tabulated quadrupole moment Q (Stone, IAEA, INDC(NDS)-0833, 2021).", "Spin–orbit coupling is left out, which can move the gradients at and beside Au. In our tests it moved some heavy elements' by next to nothing, and Bi's in Bi₂Se₃ by over half.", "The remaining notes are on the crystal's structure and ground state.", "The gap in r²SCAN+rVV10 is typically 20 to 30% too narrow, by our tests.", "With spin–orbit coupling a gap in r²SCAN+rVV10 is usually too narrow, so it needn't be nearer the real one than the gap without."], "values": {"sites": {"K": {"Vzz_1e21_V_per_m2": 1.33, "asymmetry": 0.35, "isotope": "39K", "quadrupole_coupling_size_MHz": 1.94, "highest_NQR_line_MHz": 0.99}, "Au": {"Vzz_1e21_V_per_m2": -54.4, "asymmetry": 0.0, "Vzz_axis": "along c (towards a neighbouring Se)", "isotope": "197Au", "quadrupole_coupling_size_MHz": 719, "highest_NQR_line_MHz": 360}, "Se": {"Vzz_1e21_V_per_m2": 23.3, "asymmetry": 0.0}}}, "structure": {"cell": {"a": 8.836, "c": 18.083}, "sites": [["K", "18e", 0.2908, 0, 0.25], ["Au", "6b", 0, 0, 0], ["Se", "12c", 0, 0, 0.1344]], "relaxed_in": "r²SCAN+rVV10", "starting_structure": "a measured one from the Crystallography Open Database"}, "ground_state": {"method": "r²SCAN+rVV10", "program": "dft", "energy_above_hull_meV_per_atom": 0, "magnetic_order": "none"}, "notes_on_the_results": {"notes": ["By Löwdin's projections in the DFT code, Au's d orbitals hold 9.73 electrons, and dxy + dx²−y² − (dxz + dyz)/2 − dz² is +0.24, with z along the axis of Vzz. These counts move charge from anions to cations, so they compare only between sites with like neighbours, and to about 0.03 electron. A positive imbalance makes Vzz more positive, but uneven p orbitals, which aren't counted, often outweigh it.", "The gradient at Au is less sure than the known error says. Those of linear gold(I) were 11 to 38% too small, and those of square-planar gold(III) up to 1.9 mm/s off, most of all where the measured one is near zero."]}, "run_times": {"this_property": ["r²SCAN+rVV10 single point with electric field gradients (12 atoms, 98 k-points): 17 s on 4 vCPUs (Intel Xeon).", "r²SCAN+rVV10 single point (12 atoms, 98 k-points): 31 s on 4 vCPUs (AMD EPYC).", "Together these used 3.2 vCPU-minutes."]}}